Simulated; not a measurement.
{"formula": "K3BeZr6Cl15", "space_group": "C2/c", "property": "Bader charges", "method": {"name": "r²SCAN+rVV10, with Bader's analysis of the density", "program": "our DFT code", "known_error": "In our tests on over 100 crystals, our DFT code's and VASP's mean charges of an element differed by 0.01 e in the median, and by about 0.3 e at most, in perchlorates, where our DFT code's match a calculation with all the electrons."}, "notes": ["Sites are numbered by element in the order of the structure's list, and are given only where an element's atoms differ by 0.05 e or more.", "A Bader charge is not an oxidation state: in a salt it's usually smaller, and in an alloy it also counts how the atoms share the space.", "Our own script averages the atoms' charges, and gives any maximum of the density on a bond between two like atoms of a non-metal or metalloid to those atoms.", "The remaining notes are on the crystal's structure and ground state.", "The gap of a halide in r²SCAN+rVV10 is typically 25 to 35% too narrow, by our tests."], "structure": {"cell": {"a": 16.26, "b": 11.357, "c": 13.969, "beta": 92.52}, "sites": [["K", "4e", 0, 0.0573, 0.25], ["K", "8f", 0.1142, 0.2415, 0.5636], ["Be", "4c", 0.25, 0.25, 0], ["Zr", "8f", 0.1335, 0.1343, 0.9996], ["Zr", "8f", 0.1867, 0.3883, 0.0973], ["Zr", "8f", 0.197, 0.3485, 0.8631], ["Cl", "4a", 0, 0, 0], ["Cl", "8f", 0.048, 0.2729, 0.104], ["Cl", "8f", 0.0642, 0.2203, 0.8471], ["Cl", "8f", 0.12, 0.4495, 0.7083], ["Cl", "8f", 0.1225, 0.4905, 0.4565], ["Cl", "8f", 0.1744, 0.0161, 0.1501], ["Cl", "8f", 0.1899, 0.036, 0.4002], ["Cl", "8f", 0.2327, 0.2856, 0.2557]], "relaxed_in": "r²SCAN+rVV10", "starting_structure": "a measured one from the Crystallography Open Database"}, "values": {"mean_charges_e": {"K": 0.89, "Be": -1.31, "Zr": 1.64, "Cl": -0.75}, "charges_of_unlike_sites_e": {"Zr1": 1.58, "Zr2": 1.68, "Zr3": 1.67, "Cl1": -0.8, "Cl2": -0.75, "Cl3": -0.75, "Cl4": -0.76, "Cl5": -0.73, "Cl6": -0.75, "Cl7": -0.75, "Cl8": -0.73}, "mean_basin_volumes_Å3": {"K": 22.5, "Be": 13.3, "Zr": 14.5, "Cl": 30.5}}, "ground_state": {"method": "r²SCAN+rVV10", "program": "our DFT code", "energy_above_hull_meV_per_atom": 0, "magnetic_order": "none"}, "notes_on_the_results": {"notes": ["The basins leave out 3% of the cell, where the density is under 0.001 electrons per bohr³."]}, "run_times": {"this_property": ["Our DFT code, r²SCAN+rVV10 single point with Bader charges (50 atoms, 32 k-points): 49 s on 16 vCPUs (AMD EPYC)."]}}